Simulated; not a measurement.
{"formula": "CaVO2(PO4)", "space_group": "P2_1/c", "property": "spin–orbit splittings at the band edges", "method": {"name": "r²SCAN with spin–orbit coupling", "program": "dft", "known_error": "In our tests on 11 semiconductors with no atom heavier than tellurium, r²SCAN's split-off energies were typically 5% under the measured ones (in Carrier and Wei, arXiv:cond-mat/0403409), while its gaps are usually too narrow, and its spin splittings have had only one test against measurement (Sakano et al., arXiv:1205.3005)."}, "notes": ["The bands, and so the gap, were made self-consistent with spin–orbit coupling, with no atom moved.", "The crystal has an inversion, which with time reversal keeps every level twofold, so no band's spins are split.", "Coordinates of k are in the reciprocal axes of the conventional cell.", "The remaining notes are on the crystal's structure and ground state.", "In our tests on thirteen oxides of pentavalent V, the gap in r²SCAN was from 13% narrower than the measured one to 30% wider, and more often wider."], "values": {"r²SCAN_gap_without_the_coupling_eV": 2.65, "r²SCAN_gap_with_the_coupling_eV": 2.65, "valence_top_at": "Γ", "conduction_bottom_at": "zone-boundary point k = (0.5, 0, 0)", "valence_spin_splitting_meV": 0, "valence_spin_splitting_coefficient_α_eV_Å": 0, "conduction_spin_splitting_meV": 0, "conduction_spin_splitting_coefficient_α_eV_Å": 0}, "structure": {"cell": {"a": 5.366, "b": 9.492, "c": 8.367, "beta": 94.83}, "sites": [["Ca", "4e", 0.1161, 0.1888, 0.4443], ["V", "4e", 0.3349, 0.5951, 0.4102], ["P", "4e", 0.3377, 0.5954, 0.7911], ["O", "4e", 0.0673, 0.6494, 0.3258], ["O", "4e", 0.1207, 0.561, 0.8883], ["O", "4e", 0.2475, 0.6559, 0.6221], ["O", "4e", 0.3067, 0.077, 0.9541], ["O", "4e", 0.489, 0.2064, 0.6227], ["O", "4e", 0.4803, 0.0457, 0.2718]], "relaxed_in": "r²SCAN", "starting_structure": "a guess, made by putting other elements into another crystal's structure, and relaxing or resizing it with learned potentials"}, "ground_state": {"method": "r²SCAN", "program": "dft", "energy_above_hull_meV_per_atom": 0, "magnetic_order": "none"}, "notes_on_the_results": {"notes": ["Without the coupling, neither edge is a threefold level that lies clear of the other bands, so no split-off energy is given."]}, "run_times": {"this_property": ["r²SCAN+SOC single point with band energies (36 atoms, 24 k-points, with a search for the band edges over many further k-points): 31 s on 16 vCPUs (AMD EPYC)."]}}